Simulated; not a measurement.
{"formula": "Ti7SiN8", "space_group": "Fm-3m", "property": "pair of antisites", "of": {"defect": "Si and Ti on each other's sites", "charge": 0}, "method": {"name": "r²SCAN supercell, relaxed in a fixed cell", "program": "dft", "known_error": "It wasn't checked against measurement; in seven tests a larger cell changed it by up to 0.34 eV, and may change it by more where the two atoms aren't neighbours or leave their sites."}, "notes": ["Two nearby atoms of unlike elements, from among Si and Ti, were exchanged in a supercell of 96 atoms that repeats every 10.3 Å, and all atoms were relaxed in the fixed cell.", "An element's sites are numbered in the order in which the structure lists them."], "structure": {"cell": {"a": 8.403}, "sites": [["Ti", "4a", 0, 0, 0], ["Ti", "24d", 0, 0.25, 0.25], ["Si", "4b", 0.5, 0.5, 0.5], ["N", "8c", 0.25, 0.25, 0.25], ["N", "24e", 0.2688, 0, 0]], "relaxed_in": "r²SCAN", "starting_structure": "an ordered model of a disordered alloy, made by putting other elements into a structure from the Materials Project or the Crystallography Open Database and relaxing it with the learned potential PET-OMat"}, "values": {"energy_to_exchange_two_nearby_atoms_eV": -1.24}, "ground_state": {"method": "r²SCAN", "program": "dft", "energy_above_hull_meV_per_atom": 175, "magnetic_order": "none"}, "notes_on_the_results": {"notes": ["The cheapest pair is Si–Ti2 (2.97 Å), whose exchange takes −1.24 eV. Since that is below zero, the crystal is lower with some atoms exchanged than in this order.", "The mean distance to the atoms that were nearest to each site goes from 1.94 to 2.14 Å with Ti on Si's site (6 N) and from 2.10 to 1.94 Å with Si on Ti2's site (6 N).", "A learned potential (PET-OMat) gave DFT its first guesses, and found no other low minimum by pushing the atoms around this pair, leaving aside any in which it goes back. Also relaxed: Si–Ti1 (4.20 Å), 0.84 eV higher. That comparison is only on the relaxation's coarser k-points."]}, "run_times": {"this_property": ["The learned potential PET-OMat, relaxations of a supercell with an antisite pair (96 atoms, 2 defect positions): 48 s on 16 vCPUs (AMD EPYC).", "r²SCAN relaxation in a fixed cell, 3 runs (96 atoms, 3×3×3 k-mesh): from 89 s (5 steps) to 4.0 min (6 steps) on 16 vCPUs (AMD EPYC), summing to 7.8 min.", "r²SCAN single point, 5 runs (96 atoms): from 1.8 min (3×3×3 k-mesh, spin-polarised) to 4.4 min (192 k-points) on 16 vCPUs (AMD EPYC), summing to 15 min.", "r²SCAN single point, 2 runs (16 atoms): 19 s (162 k-points) and 81 s (1,152 k-points) on 4 vCPUs (AMD EPYC).", "Together these used 6.4 vCPU-hours.", "Its runs, timed or not, include those on the perfect crystal."]}}